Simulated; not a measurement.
{"formula": "NiSn3(PO4)4", "space_group": "Pm", "property": "band gap and magnetic moments under pressure", "method": {"name": "r²SCAN+U (U = 2.4 eV on Ni), from cells of slightly less and more volume with the shape and atoms relaxed, at 0 K", "program": "dft", "known_error": "In our tests of r²SCAN on nine mostly stiff crystals without moments, the gap's dE/d ln V was on average 1.0 eV from the measured one and its dE/dP 7 meV per GPa, though a soft crystal's error per GPa can be many times that, and those tests say nothing of a magnet's slopes."}, "notes": ["The slopes leave out spin–orbit coupling, which can change them.", "The remaining notes are on the crystal's structure and ground state.", "In our tests on oxides of divalent Mn or Ni, the gap in r²SCAN with a U was mostly too narrow, by up to 1.8 eV.", "r²SCAN+U can choose the wrong magnetic order, or give one to a crystal that really has none."], "caution": "Some of these results are doubtful; see the notes after them.", "structure": {"cell": {"a": 4.98, "b": 6.018, "c": 10.054, "beta": 90.4}, "sites": [["Ni", "1a", 0.0382, 0, -0.0023], ["Sn", "1a", 0.3761, 0, 0.5099], ["Sn", "1b", 0.5359, 0.5, 0.9456], ["Sn", "1b", 0.8743, 0.5, 0.4421], ["P", "1a", 0.5703, 0, 0.8184], ["P", "1a", 0.7839, 0, 0.314], ["P", "1b", 0.1046, 0.5, 0.1227], ["P", "1b", 0.3569, 0.5, 0.6535], ["O", "1a", 0.0597, 0, 0.3842], ["O", "1a", 0.2719, 0, 0.8379], ["O", "1a", 0.6378, 0, 0.6681], ["O", "1a", 0.8114, 0, 0.1665], ["O", "1b", 0.1645, 0.5, 0.268], ["O", "1b", 0.2603, 0.5, 0.7985], ["O", "1b", 0.6568, 0.5, 0.6505], ["O", "1b", 0.7986, 0.5, 0.0972], ["O", "2c", 0.2442, 0.3001, 0.0495], ["O", "2c", 0.2277, 0.2958, 0.5803], ["O", "2c", 0.6082, 0.1933, 0.3749], ["O", "2c", 0.717, 0.2008, 0.8887]], "relaxed_in": "r²SCAN+U (U = 2.4 eV on Ni)", "starting_structure": "a calculated one from the Materials Project"}, "values": {"gap_slope_with_pressure_meV_per_GPa": null, "gap_slope_with_log_volume_eV": null, "least_direct_gap_slope_with_log_volume_eV": null, "log_moment_slope_with_log_volume": -0.03, "hydrostatic_bulk_modulus_GPa": 41.9}, "ground_state": {"method": "r²SCAN+U", "program": "dft", "energy_above_hull_meV_per_atom": 113, "band_gap_eV": 1.28, "band_gap_with_spin_orbit_eV": 1.28, "magnetic_order": "antiferromagnetic"}, "notes_on_the_results": {"notes": ["With 2% less and more volume (steps of 0.02 in ln V), and the shape and atoms relaxed, in the same magnetic order, the pressure changes by +0.87 and −0.80 GPa, which is a bulk modulus of 41.9 GPa. Each 1% of volume changes a by 0.31%, b by 0.22% and c by 0.47%, and the angles too.", "The r²SCAN+U gap changes by +35 meV when squeezed and by −4 meV when stretched. Those make no single slope. The squeezed side alone gives a dE/d ln V of −1.76 eV and the stretched side −0.20, and neither counts as a result.", "The least direct gap changes by +21 meV when squeezed and by +5 meV when stretched. Those make no single slope. The squeezed side alone gives a dE/d ln V of −1.06 eV and the stretched side 0.23, and neither counts as a result.", "The integral of the spin density's size, which is 0.08 μB per atom, changes by +0.06% when squeezed and by −0.06% when stretched, so d ln m/d ln V is −0.03.", "Its elastic constants didn't settle whether the structure is mechanically stable, and these results are for it with its symmetry kept."]}, "run_times": {"this_property": ["r²SCAN+U relaxation in a fixed cell, 9 runs (48 atoms, 72 k-points, spin-polarised): from 76 s (5 steps) to 7.0 min (8 steps) on 16 vCPUs, summing to 34 min.", "r²SCAN+U single point with band energies, 3 runs (48 atoms, 72 k-points, bands at 33 k-points, spin-polarised): 43 s to 2.4 min each on 16 vCPUs, summing to 3.8 min.", "Together these used 10 vCPU-hours."]}}